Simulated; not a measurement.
{"formula": "TiO2", "space_group": "P4_2/mnm", "property": "a dopant's or impurity's charge states, levels and formation energy", "of": {"defect": "Pt on Ti's site"}, "series": ["Guests on Ti's site in TiO2 (P4_2/mnm)", "Pt on Ti's site in different crystals"], "results": {"r²SCAN": {"method": {"name": "r²SCAN supercell at one k-point, searched from several starting structures in PBEsol, corrected for its size, and set against HSE06's band edges, with the energies of the states that are stable or nearly so from a larger supercell of 192 atoms", "program": "VASP 6.6.1 for the supercells and the alignment of the band edges, and our DFT code for the host's permittivities, gap in HSE06 and competing phases, with our own scripts for the search, the relaxations and the size correction", "known_error": "As it's run here, against 33 measured levels of 4d and 5d metals on a site (21 in Si or Ge), this method was 0.18 eV off on average, or 14% of the gap (35% at worst), and mostly too high, where guessing mid-gap is 26% off. Any that it didn't find in the gap (5) count as at its edge. That passed our mark. The tests of the method as it's run here weren't blind: the calculation, and our rules for which values count, were refined after results on those cases had been seen, though nothing was fitted to them. Formation energies were checked only for 8 interstitial 3d metals in Si, and were 0.43 eV (16%) from measured ones on average, and mostly too low.", "formation_energies": "They are VASP's, all lowered by 0.05 eV, which is our DFT code's difference from it on single points at a charge of 0, each with its own elements. That is because VASP's PAW files here are lighter."}, "values": {"host_band_gap_in_HSE06_eV": 3.38, "transition_levels": [{"charges": "+2/+1", "above_valence_band_eV": 0.63, "below_conduction_band_eV": 2.75}, {"charges": "+1/0", "above_valence_band_eV": 0.79, "below_conduction_band_eV": 2.59}, {"charges": "0/-1", "above_valence_band_eV": 2.71, "below_conduction_band_eV": 0.67}, {"charges": "-1/-2", "above_valence_band_eV": 2.88, "below_conduction_band_eV": 0.5}], "formation_energy_with_fermi_level_at_valence_band_top_eV": {"+2": -1.02, "+1": -0.39, "0": 0.4, "-1": 3.11, "-2": 5.98}, "formation_energy_with_fermi_level_in_mid_gap_eV": 0.4, "growth_for_these_energies": {"favours_the_defect": "most", "chemical_potentials_from_elements_at_0_K_eV": {"Pt": 0.0, "Ti": -7.76}, "in_equilibrium_with": ["O₂ gas at 1000 K and 1 bar", "elemental Pt"]}, "unpaired_electrons": {"+2": 2, "+1": 1, "0": 0, "-1": 1, "-2": 0}, "capture_of_a_carrier": {"charge_before": 1, "captures": "electron", "zero_phonon_line_eV": 2.59, "relaxation_energy_eV": 0.5, "mean_phonon_energy_meV": 82, "huang_rhys_factor": 6.1, "classical_barrier_to_nonradiative_capture_eV": 2.17, "emission_peak_if_radiative_eV": 2.09, "emission_width_at_300_K_eV": 0.5}}, "bader_charges": {"method": "Bader's partition of r²SCAN's density in our DFT code, on VASP's structures and spins, in units of e. They are usually much smaller than formal charges.", "by_the_cell's_charge": {"+2": {"guest": 2.02, "atom_that_it_replaces": 2.38, "nearest_neighbours": [{"element": "O", "count": 6, "mean_charge": -1.0, "in_the_perfect_crystal": -1.19}]}, "+1": {"guest": 1.91, "atom_that_it_replaces": 2.38, "nearest_neighbours": [{"element": "O", "count": 6, "mean_charge": -1.04, "in_the_perfect_crystal": -1.19}]}, "0": {"guest": 1.75, "atom_that_it_replaces": 2.38, "nearest_neighbours": [{"element": "O", "count": 6, "mean_charge": -1.08, "in_the_perfect_crystal": -1.19}]}, "−1": {"guest": 1.58, "atom_that_it_replaces": 2.38, "nearest_neighbours": [{"element": "O", "count": 6, "mean_charge": -1.09, "in_the_perfect_crystal": -1.19}]}, "−2": {"guest": 1.44, "atom_that_it_replaces": 2.38, "nearest_neighbours": [{"element": "O", "count": 6, "mean_charge": -1.09, "in_the_perfect_crystal": -1.19}]}}}, "second_code": {"method": "Our DFT code repeated the stable states in r²SCAN as single points on VASP's structures and spins, with its own PAW files and its own energies of the elements. It then searched each for a lower electronic state, with the spin free and the atoms held. The structures, the band edges, any change in a larger supercell and any hydrogen-like estimate are taken from the first calculation, so those aren't checked.", "levels_above_valence_band": {"(+2/+1)": {"VASP_eV": 0.63, "dft_eV": 0.68, "difference_as_percent_of_the_gap": 1.5}, "(+1/0)": {"VASP_eV": 0.79, "dft_eV": 0.82, "difference_as_percent_of_the_gap": 1.0}, "(0/−1)": {"VASP_eV": 2.71, "dft_eV": 2.73, "difference_as_percent_of_the_gap": 0.7}, "(−1/−2)": {"VASP_eV": 2.88, "dft_eV": 2.86, "difference_as_percent_of_the_gap": -0.5}}, "formation_energy_from_the_elements_in_mid_gap": {"VASP_eV": 8.21, "dft_eV": 8.16, "difference_as_percent": -0.6}, "search_by_charge": {"+2": "It found no state more than 0.05 eV lower.", "+1": "It found no state more than 0.05 eV lower.", "0": "It found no state more than 0.05 eV lower.", "−1": "It found no state more than 0.05 eV lower.", "−2": "It found no state more than 0.05 eV lower."}}, "g0w0": {"method": "Our DFT code ran G₀W₀ from r²SCAN, without spin–orbit coupling, on the host's own cell, with a k-mesh of 5×3×3, and on the defect's closed shells, with the supercell's 78 sites and one k-point. A closed shell's quasiparticle gives the level with the atoms held, and our own code corrects that for the cell's size, taking its charge as a point. VASP's energy of the relaxation that follows is added where an electron leaves, and subtracted where one arrives. A level that takes several electrons at once is the mean of its steps. These levels weren't converged in the cell's size or checked against measurements, and a d or f level can depend strongly on the functional from which G₀W₀ starts.", "host's_gap_eV": 3.14, "levels": {"(+1/0)": {"r²SCAN's_level_as_percent_of_HSE06's_gap": 23, "G₀W₀'s_level_above_its_valence_band_eV": 0.37, "as_percent_of_its_gap": 12, "steps": [{"from_charge": 0, "to_charge": 1, "G₀W₀'s_level_with_the_atoms_held_eV": -0.04, "r²SCAN's_relaxation_energy_eV": 0.42, "change_in_a_larger_supercell_eV": -0.01}]}, "(0/−1)": {"r²SCAN's_level_as_percent_of_HSE06's_gap": 80, "G₀W₀'s_level_above_its_valence_band_eV": 2.74, "as_percent_of_its_gap": 87, "steps": [{"from_charge": 0, "to_charge": -1, "G₀W₀'s_level_with_the_atoms_held_eV": 3.22, "r²SCAN's_relaxation_energy_eV": 0.45, "change_in_a_larger_supercell_eV": -0.03}]}, "(−1/−2)": {"r²SCAN's_level_as_percent_of_HSE06's_gap": 85, "doubt": "Our DFT code warned of this quasiparticle, or it mixes several of r²SCAN's orbitals.", "G₀W₀'s_level_above_its_valence_band_eV": 2.85, "as_percent_of_its_gap": 91, "steps": [{"from_charge": -2, "to_charge": -1, "G₀W₀'s_level_with_the_atoms_held_eV": 2.56, "r²SCAN's_relaxation_energy_eV": 0.33, "change_in_a_larger_supercell_eV": -0.04}]}}}}, "HSE06": {"method": {"name": "HSE06 supercell at one k-point, with the atoms relaxed from where r²SCAN left them after a search in PBEsol, and corrected for its size, with r²SCAN's changes of energy in a larger supercell of 192 atoms", "program": "Our DFT code, after the semilocal runs in VASP 6.6.1, with our own scripts for the search, the relaxations and the size correction", "known_error": "As it's run here, against 33 measured levels of 4d and 5d metals on a site (21 in Si or Ge), this method was 0.12 eV off on average, or 10% of the gap (32% at worst), and mostly too high, where guessing mid-gap is 26% off. Any that it didn't find in the gap (6) count as at its edge. That passed our mark. The tests of the method as it's run here weren't blind: the calculation, and our rules for which values count, were refined after results on those cases had been seen, though nothing was fitted to them."}, "values": {"host_band_gap_eV": 3.42, "transition_levels": [{"charges": "+2/+1", "above_valence_band_eV": 0.44, "below_conduction_band_eV": 2.98}, {"charges": "+1/0", "above_valence_band_eV": 0.67, "below_conduction_band_eV": 2.74}, {"charges": "0/-1", "above_valence_band_eV": 2.92, "below_conduction_band_eV": 0.49}, {"charges": "-1/-2", "above_valence_band_eV": 3.14, "below_conduction_band_eV": 0.28}], "capture_of_a_carrier": {"charge_before": 1, "captures": "electron", "zero_phonon_line_eV": 2.74, "relaxation_energy_eV": 0.83, "mean_phonon_energy_meV": 77, "huang_rhys_factor": 10.7, "classical_barrier_to_nonradiative_capture_eV": 1.12, "emission_peak_if_radiative_eV": 1.92, "emission_width_at_300_K_eV": 0.62}}}, "DD-RSH-CAM": {"method": {"name": "DD-RSH-CAM supercell at one k-point, with the atoms relaxed from where r²SCAN left them after a search in PBEsol, and corrected for its size, with r²SCAN's changes of energy in a larger supercell of 192 atoms", "program": "Our DFT code, after the semilocal runs in VASP 6.6.1, with our own scripts for the search, the relaxations and the size correction", "known_error": "As it's run here, against 31 measured levels of 4d and 5d metals on a site (21 in Si or Ge), this method was 0.17 eV off on average, or 13% of the gap (32% at worst), and mostly too high, where guessing mid-gap is 25% off. Any that it didn't find in the gap (6) count as at its edge. That passed our mark. It gave no value for 2 more. The tests of the method as it's run here weren't blind: the calculation, and our rules for which values count, were refined after results on those cases had been seen, though nothing was fitted to them."}, "values": {"host_band_gap_eV": 4.12, "transition_levels": [{"charges": "+2/+1", "above_valence_band_eV": 0.9, "below_conduction_band_eV": 3.22}, {"charges": "+1/0", "above_valence_band_eV": 1.04, "below_conduction_band_eV": 3.07}, {"charges": "0/-1", "above_valence_band_eV": 3.14, "below_conduction_band_eV": 0.97}, {"charges": "-1/-2", "above_valence_band_eV": 3.57, "below_conduction_band_eV": 0.54}]}}}, "formation_energy_from_the_elements_in_mid_gap": {"about": "The guest comes from its element at 0 K, and any atom that it replaces returns to its own, so no compound limits their chemical potentials. The Fermi level is in the middle of HSE06's gap, and each method has its own lowest charge there. The elements have r²SCAN's structures and magnetic orders in each method, but for weak moments and moves worth under 0.05 eV, and any change that r²SCAN found in a larger supercell is added in each. Unless it's noted otherwise, the r²SCAN and rev-vdW-DF2 values are VASP's, shifted by our DFT code's difference from it on single points in r²SCAN. The HSE06 value comes from the same code and supercells as its levels, with no dispersion forces. The rev-vdW-DF2 value comes from single points in VASP on r²SCAN's structures and spins, at each charge within 0.5 eV of the lowest in r²SCAN. HSE06's and rev-vdW-DF2's formation energies haven't been checked against measurements. HSE06's value rests on elemental Pt and Ti, and a hybrid is poorly suited to a metal with partly filled d bands.", "r²SCAN": {"program": "VASP, shifted towards our DFT code", "charge": 0, "energy_eV": 8.16}, "HSE06": {"program": "our DFT code", "charge": 0, "energy_eV": 8.1, "by_charge_with_fermi_level_at_valence_band_top_eV": {"+2": 6.99, "+1": 7.43, "0": 8.1, "−1": 11.02, "−2": 14.16}}, "rev-vdW-DF2": {"program": "VASP, shifted towards our DFT code", "charge": 0, "energy_eV": 7.88}, "agreement": {"on_the_sign": "they agree", "spread_eV": 0.28, "spread_as_percent_of_the_mean_size": 3}}, "explaining_quantities": {"about": "These are for the first supercell, and the charges that came out stable, except those whose energy is only an estimate. Each functional relaxes from the last one's structure, and stops once it's predicted to gain under 8 meV more (16 in r²SCAN, after its first step), so distances may be a few hundredths of an Å off its own minimum, or still the last one's. One k-point can split bonds that should be equal, by as much as 6% for a soft centre in a narrow gap, and so a splitting of that size doesn't show a real distortion. A guest's move off its site may be false too. Orbitals are Kohn–Sham ones at the supercell's one k-point, which misses the band edges, and count from that functional's own valence-band top with no correction for the cell's charge, so they aren't transition levels. The nearest atoms needn't all be bonded.", "host_band_edges_on_r²SCAN's_structure_with_the_mean_potentials_aligned": {"r²SCAN": {"valence_band_top_eV": 0.0, "conduction_band_bottom_eV": 2.19}, "HSE06": {"valence_band_top_eV": -0.63, "conduction_band_bottom_eV": 2.75}}, "r²SCAN": {"moments_and_shares": "within VASP's atomic spheres", "nearest_atoms_of_the_replaced_atom_Å": {"O": [1.95, 1.95, 1.95, 1.95, 1.98, 1.98]}, "by_charge": {"+2": {"no_atom_moved_in_this_functional": true, "nearest_atoms_Å": {"O": [1.94, 1.94, 1.95, 1.95, 1.96, 1.96]}, "guest_off_its_site_Å": 0.0, "largest_move_of_a_host_atom_Å": 0.11, "the_cell's_moment_μB": 2, "moment_on_the_guest_μB": 0.57, "highest_filled_orbital": {"eV": -0.13, "percent_on_the_guest": 3}, "lowest_empty_orbital": {"eV": 0.15, "percent_on_the_guest": 31}}, "+1": {"no_atom_moved_in_this_functional": true, "nearest_atoms_Å": {"O": [1.95, 1.95, 1.98, 1.98, 1.99, 1.99]}, "guest_off_its_site_Å": 0.0, "largest_move_of_a_host_atom_Å": 0.07, "the_cell's_moment_μB": 1, "moment_on_the_guest_μB": 0.36, "highest_filled_orbital": {"eV": 0.01, "percent_on_the_guest": 31}, "lowest_empty_orbital": {"eV": 0.26, "percent_on_the_guest": 39}}, "0": {"no_atom_moved_in_this_functional": true, "nearest_atoms_Å": {"O": [1.98, 1.98, 2.0, 2.01, 2.01, 2.01]}, "guest_off_its_site_Å": 0.0, "largest_move_of_a_host_atom_Å": 0.06, "the_cell's_moment_μB": 0, "highest_filled_orbital": {"eV": 0.11, "percent_on_the_guest": 41}, "lowest_empty_orbital": {"eV": 2.31, "percent_on_the_guest": 19}}, "-1": {"nearest_atoms_Å": {"O": [2.02, 2.02, 2.02, 2.02, 2.05, 2.05]}, "guest_off_its_site_Å": 0.0, "largest_move_of_a_host_atom_Å": 0.07, "the_cell's_moment_μB": 1, "moment_on_the_guest_μB": 0.34, "highest_filled_orbital": {"eV": 1.93, "percent_on_the_guest": 30}, "lowest_empty_orbital": {"eV": 2.39, "percent_on_the_guest": 19}}, "-2": {"nearest_atoms_Å": {"O": [2.03, 2.03, 2.03, 2.04, 2.08, 2.09]}, "guest_off_its_site_Å": 0.01, "largest_move_of_a_host_atom_Å": 0.11, "the_cell's_moment_μB": 0, "highest_filled_orbital": {"eV": 2.19, "percent_on_the_guest": 30}, "lowest_empty_orbital": {"eV": 2.45, "percent_on_the_guest": 2}}}}, "HSE06": {"moments_and_shares": "Hirshfeld's and Voronoi's, in our DFT code", "nearest_atoms_of_the_replaced_atom_Å": {"O": [1.94, 1.94, 1.94, 1.94, 1.99, 1.99]}, "by_charge": {"+2": {"nearest_atoms_Å": {"O": [1.93, 1.93, 1.93, 1.93, 1.96, 1.96]}, "guest_off_its_site_Å": 0.0, "largest_move_of_a_host_atom_Å": 0.13, "the_cell's_moment_μB": 2, "moment_on_the_guest_μB": 0.61, "highest_filled_orbital": {"eV": -0.08, "percent_on_the_guest": 2}, "lowest_empty_orbital": {"eV": 1.25, "percent_on_the_guest": 28}}, "+1": {"nearest_atoms_Å": {"O": [1.92, 1.92, 1.97, 1.97, 1.99, 1.99]}, "guest_off_its_site_Å": 0.0, "largest_move_of_a_host_atom_Å": 0.09, "the_cell's_moment_μB": 1, "moment_on_the_guest_μB": 0.37, "highest_filled_orbital": {"eV": -0.07, "percent_on_the_guest": 14}, "lowest_empty_orbital": {"eV": 1.45, "percent_on_the_guest": 33}}, "0": {"nearest_atoms_Å": {"O": [1.98, 1.98, 1.99, 1.99, 2.0, 2.0]}, "guest_off_its_site_Å": 0.01, "largest_move_of_a_host_atom_Å": 0.06, "the_cell's_moment_μB": 0, "highest_filled_orbital": {"eV": 0.0, "percent_on_the_guest": 31}, "lowest_empty_orbital": {"eV": 3.54, "percent_on_the_guest": 16}}, "-1": {"nearest_atoms_Å": {"O": [2.02, 2.02, 2.03, 2.03, 2.13, 2.12]}, "guest_off_its_site_Å": 0.0, "largest_move_of_a_host_atom_Å": 0.14, "the_cell's_moment_μB": 1, "moment_on_the_guest_μB": 0.54, "highest_filled_orbital": {"eV": 1.99, "percent_on_the_guest": 40}, "lowest_empty_orbital": {"eV": 3.61, "percent_on_the_guest": 0}}, "-2": {"nearest_atoms_Å": {"O": [2.03, 2.03, 2.03, 2.04, 2.2, 2.2]}, "guest_off_its_site_Å": 0.0, "largest_move_of_a_host_atom_Å": 0.21, "the_cell's_moment_μB": 0, "highest_filled_orbital": {"eV": 2.6, "percent_on_the_guest": 42}, "lowest_empty_orbital": {"eV": 3.64, "percent_on_the_guest": 0}}}}, "DD-RSH-CAM": {"moments_and_shares": "Hirshfeld's and Voronoi's, in our DFT code", "nearest_atoms_of_the_replaced_atom_Å": {"O": [1.94, 1.94, 1.94, 1.94, 1.99, 1.99]}, "by_charge": {"+2": {"nearest_atoms_Å": {"O": [1.93, 1.93, 1.96, 1.96, 1.99, 1.99]}, "guest_off_its_site_Å": 0.01, "largest_move_of_a_host_atom_Å": 0.22, "the_cell's_moment_μB": 2, "moment_on_the_guest_μB": 0.24, "highest_filled_orbital": {"eV": -0.15, "percent_on_the_guest": 4}, "lowest_empty_orbital": {"eV": 2.5, "percent_on_the_guest": 11}}, "+1": {"nearest_atoms_Å": {"O": [1.93, 1.97, 1.99, 1.99, 1.99, 2.0]}, "guest_off_its_site_Å": 0.01, "largest_move_of_a_host_atom_Å": 0.23, "the_cell's_moment_μB": 1, "moment_on_the_guest_μB": 0.13, "highest_filled_orbital": {"eV": -0.11, "percent_on_the_guest": 12}, "lowest_empty_orbital": {"eV": 2.67, "percent_on_the_guest": 12}}, "0": {"nearest_atoms_Å": {"O": [1.99, 1.99, 2.0, 2.0, 2.0, 2.0]}, "guest_off_its_site_Å": 0.0, "largest_move_of_a_host_atom_Å": 0.06, "the_cell's_moment_μB": 0, "highest_filled_orbital": {"eV": -0.08, "percent_on_the_guest": 26}, "lowest_empty_orbital": {"eV": 4.17, "percent_on_the_guest": 20}}, "-1": {"nearest_atoms_Å": {"O": [2.02, 2.02, 2.02, 2.02, 2.15, 2.15]}, "guest_off_its_site_Å": 0.0, "largest_move_of_a_host_atom_Å": 0.15, "the_cell's_moment_μB": 1, "moment_on_the_guest_μB": 0.61, "highest_filled_orbital": {"eV": 1.81, "percent_on_the_guest": 42}, "lowest_empty_orbital": {"eV": 4.29, "percent_on_the_guest": 0}}, "-2": {"nearest_atoms_Å": {"O": [2.04, 2.04, 2.04, 2.04, 2.25, 2.26]}, "guest_off_its_site_Å": 0.0, "largest_move_of_a_host_atom_Å": 0.26, "the_cell's_moment_μB": 0, "highest_filled_orbital": {"eV": 2.63, "percent_on_the_guest": 50}, "lowest_empty_orbital": {"eV": 4.32, "percent_on_the_guest": 0}}}}}, "structure": {"host": {"relaxed_in": "r²SCAN", "relaxed_by": "our DFT code", "cell": {"a": 4.596, "c": 2.953}, "sites": [["Ti", "2a", 0, 0, 0], ["O", "4f", 0.3046, 0.3046, 0]], "starting_structure": "a measured one from the Crystallography Open Database"}, "defect_in_r²SCAN": {"supercell_vectors_Å": [[9.193, 0.0, -2.953], [0.0, 4.596, -8.859], [4.596, 9.193, 0.0]], "the_16_nearest_atoms_from_the_guest_by_charge_Å": {"+2": [["O", -1.37, -1.38, 0.0], ["O", 1.38, 1.37, 0.0], ["O", -0.89, 0.89, -1.49], ["O", -0.89, 0.9, 1.49], ["O", 0.9, -0.9, 1.49], ["O", 0.9, -0.9, -1.49], ["Ti", 0.0, 0.0, 3.06], ["Ti", 0.01, 0.0, -3.06], ["O", -1.38, 3.19, 0.0], ["O", -3.19, 1.39, 0.0], ["O", 1.39, -3.19, 0.0], ["O", 3.19, -1.39, 0.0], ["O", 1.4, 1.39, 2.94], ["O", -1.39, -1.4, -2.95], ["O", -1.39, -1.39, 2.95], ["O", 1.4, 1.39, -2.95]], "+1": [["O", -1.38, -1.38, 0.0], ["O", 1.38, 1.38, 0.0], ["O", 0.91, -0.91, 1.5], ["O", -0.9, 0.91, -1.5], ["O", -0.91, 0.91, 1.51], ["O", 0.91, -0.91, -1.51], ["Ti", 0.02, 0.0, -3.02], ["Ti", -0.01, 0.0, 3.02], ["O", -3.19, 1.39, 0.0], ["O", 3.19, -1.39, -0.01], ["O", -1.39, 3.19, 0.0], ["O", 1.39, -3.19, 0.0], ["O", 1.4, 1.39, 2.95], ["O", -1.4, -1.39, -2.96], ["O", -1.4, -1.4, 2.96], ["O", 1.4, 1.4, -2.96]], "0": [["O", -1.4, -1.4, 0.0], ["O", 1.4, 1.4, 0.0], ["O", 0.91, -0.92, 1.53], ["O", 0.92, -0.91, -1.53], ["O", -0.92, 0.92, 1.52], ["O", -0.92, 0.92, -1.53], ["Ti", 0.01, 0.0, -2.98], ["Ti", 0.0, 0.0, 2.98], ["O", 1.39, -3.19, 0.0], ["O", 3.19, -1.39, 0.0], ["O", -3.19, 1.39, 0.0], ["O", -1.39, 3.2, 0.0], ["O", 1.4, 1.4, 2.95], ["O", -1.4, -1.4, -2.96], ["O", -1.4, -1.4, 2.96], ["O", 1.4, 1.4, -2.96]], "-1": [["O", 0.92, -0.92, 1.54], ["O", 0.93, -0.92, -1.54], ["O", -0.92, 0.93, -1.54], ["O", -0.93, 0.92, 1.54], ["O", 1.45, 1.45, 0.0], ["O", -1.46, -1.44, 0.0], ["Ti", 0.0, 0.0, -2.97], ["Ti", 0.0, 0.0, 2.97], ["O", 1.39, -3.18, 0.0], ["O", -1.4, 3.18, 0.0], ["O", 3.19, -1.39, 0.0], ["O", -3.19, 1.39, 0.0], ["O", -1.4, -1.4, -2.96], ["O", 1.4, 1.4, 2.96], ["O", -1.41, -1.4, 2.96], ["Ti", 2.3, -2.3, -1.47]], "-2": [["O", 0.92, -0.92, -1.55], ["O", 0.92, -0.93, 1.55], ["O", -0.93, 0.93, -1.54], ["O", -0.94, 0.93, 1.55], ["O", 1.48, 1.47, 0.0], ["O", -1.5, -1.46, 0.0], ["Ti", 0.01, 0.01, 2.94], ["Ti", -0.02, -0.01, -2.94], ["O", 1.39, -3.17, 0.01], ["O", -1.41, 3.18, 0.0], ["O", 3.19, -1.39, 0.01], ["O", -3.2, 1.39, 0.0], ["Ti", 2.29, -2.28, -1.47], ["O", 1.4, 1.4, -2.96], ["Ti", 2.3, 2.3, 1.45], ["O", 1.4, 1.4, 2.97]]}}}, "notes": {"on all the methods": ["Charges from +2 to −2 were calculated, in a supercell of 78 atoms whose images lie 9.7 Å apart. There, at one mean-value k-point, away from Γ, VASP relaxed 40 defect structures with PBEsol, and then, with r²SCAN, the best at each charge that the defect held. A relaxation stops, often at its first step in the second functional, once it is predicted to gain under 4 meV more in the first or 8 meV in the second (16 after its first step), and that gain is counted. One that runs out of steps may have up to 50 meV left. The size correction (after Kumagai and Oba) uses a static permittivity of over 200. Of the structures in PBEsol, 20 began from random distortions, at charges of +2, +1, 0, −1 and −2. Where PBEsol left other forms near the best there, the lowest few were relaxed in r²SCAN too. That stage found no clearly lower state that is counted.", "An electron that might trap itself beside it wasn't sought.", "Only the nearest neighbours are listed, so longer bonds may be left out.", "Every value leaves out spin–orbit coupling, which in r²SCAN hardly changes the host's gap. It is strong in the 5d shell of Pt, so any level or spin that involves that shell is less sure.", "The host was relaxed with its symmetry kept. On a coarser k-mesh that both codes took, VASP's gap with the supercell's PAW files differs from our DFT code's in HSE06 by −0.077 eV (−2.3%), and in DD-RSH-CAM by −0.083 eV (−2.1%). The conduction-band bottom is set by our DFT code's gap, so depths below it from VASP's cells would change by as much against VASP's own.", "DD-RSH-CAM's share of exact exchange comes from the electronic permittivity in r²SCAN, and wasn't made self-consistent. Fitted to the screening in the random-phase approximation on r²SCAN's bands, its inverse range is 1.44 Å⁻¹.", "The search can still miss a lower structure. In 91 settled defects of a random sample, twelve further random starting structures at each charge that they held lowered the least energy at some Fermi level by over 0.1 eV in 11, in r²SCAN's first supercell. The median of those falls was 0.4 eV (17% of the gap), and the largest 1.9 eV. Counting unstable charges too, 27 of 424 states fell by over 0.1 eV. This record's values include no such further random structures.", "To scale any error here, 0.1 eV is 3% of this crystal's gap in HSE06. The tests and other runs of ours that the methods' notes cite mostly used earlier builds of the programs."], "on r²SCAN": ["Aligned by the mean electrostatic potential, HSE06's valence-band top lies 0.63 eV below r²SCAN's, and its conduction-band bottom 0.56 eV above r²SCAN's, whose gap is 2.19 eV with the supercell's settings. Unless it is said below, a deep level stays put while those edges move, so its depth changes by that edge's shift.", "With r²SCAN, VASP also relaxed the states that are stable or nearly so in a larger supercell, of 192 atoms whose images lie 13.0 Å apart, and corrected them likewise. That changed their energies by +0.10 eV at +2, +0.01 eV at +1, +0.03 eV at +1 with the hole trapped, 0.00 eV at +1 with the hole trapped in another way, −0.01 eV at 0, −0.03 eV at −1 and −0.07 eV at −2. The results include those changes, while the structures and the relaxation that follows a capture are the first cell's. Any other charge takes the change of the nearest one that was repeated without a trapped carrier. Counting from the valence-band top, the first cell alone gave (+2/+1) at 0.72 eV; (+1/0) at 0.80 eV; (0/−1) at 2.73 eV; (−1/−2) at 2.91 eV.", "At a charge of 0, it has 6 O at 1.98 to 2.01 Å, where Ti had 6 O at 1.95 to 1.98 Å. At a charge of −1, with one unpaired electron and 35% of the atoms' spin on one Pt, it has 6 O at 2.02 to 2.05 Å, where Ti had 6 O at 1.95 to 1.98 Å. At a charge of +1, with one unpaired electron and 36% of the atoms' spin on one Pt, it has 6 O at 1.95 to 1.99 Å, where Ti had 6 O at 1.95 to 1.98 Å. At a charge of +2, with two unpaired electrons, it has 6 O at 1.95 Å, where Ti had 6 O at 1.95 to 1.98 Å. At a charge of −2, it has 6 O at 2.03 to 2.09 Å, where Ti had 6 O at 1.95 to 1.98 Å.", "At a charge of +1 the defect can capture an electron from the conduction-band bottom, which frees 2.59 eV. The atoms then move, by 0.8 amu^½ Å in mass-weighted distance, and give 0.50 eV to phonons, so the emission peaks at 2.09 eV. Of that relaxation, 0.26 eV is the correction for the cell's size, mostly for the ions' polarisation beyond it. The motion and its forces are only those within the cell. By the forces that set off that motion, the phonons' mean energy is 82 meV, and so the Huang–Rhys factor is 6.1. That makes the band 0.48 eV wide at half its height in the cold, and 0.50 eV at 300 K. The two states' parabolas cross 2.2 eV up, which is the classical barrier to capture without light. Any error in HSE06's gap passes into these energies. Stiff modes rule the phonons' mean energy, so the Huang–Rhys factor is a lower bound. This isn't the light of a transition within Pt's own d or f shells, which wasn't calculated. In our tests of an earlier version of this method in GaN, emission peaks were 0.15 to 0.9 eV too low, or 4 to 26% of its gap.", "Where Pt has a partly filled d or f shell, its levels are less sure, since r²SCAN misplaces such a shell.", "O₂ is taken as no richer than at 1000 K and 1 bar, and all else is at 0 K. With the Fermi level less than 0.51 eV above the valence-band top, or less than 0.39 eV below the conduction-band bottom, its energy is below zero, so it would form until it had pushed the Fermi level back.", "The level (−1/−2) lies inside r²SCAN's own conduction band, and would leave the gap if it moved with that edge to HSE06's. The charges +1 and −1 are stable by 0.08 eV at most, which is within this method's error, so they may not all be stable. In such a compound of Ti, HSE06's gap may be too wide as well as too narrow, and the levels' depths err with it. The edges' error also passes into the formation energies of charged states, and of those with a shallow or localised carrier.", "The chemical potentials rest on energies at 0 K in r²SCAN, by our DFT code, of the elements, the host and any competing phases, each relaxed within its symmetry and searched for lower magnetic states in small cells. Those phases were picked from lists of known and predicted crystals by earlier calculations and learned potentials' estimates, so one may have been missed. Unmeasured cells that seem to be only the host with a little of the guest weren't counted."], "on HSE06": ["Our DFT code then relaxed the perfect cell and six of the defect's structures in HSE06, on the same lattice. The perfect cell's atoms moved by up to 0.02 Å, which gained 0.06 eV, and the defect's structures were given the same moves beforehand. The valence-band top and the gap of 3.42 eV are HSE06's by our DFT code for the crystal's own cell, whose atoms were relaxed likewise, but on a k-mesh and with its symmetry kept. That widened the gap by 0.04 eV.", "At each structure's end our DFT code searched for a lower electronic state, with the net spin free. The atoms were held in that search, so it can miss a state that is lower only once they have moved. For the states that count it found none more than 0.03 eV lower.", "With r²SCAN, VASP also relaxed the states that are stable or nearly so in a larger supercell, of 192 atoms whose images lie 13.0 Å apart, and corrected them likewise. That changed their energies by +0.10 eV at +2, +0.01 eV at +1, −0.01 eV at 0, −0.03 eV at −1 and −0.07 eV at −2. HSE06 wasn't run in that cell, and its energies at those charges are given the same changes. Any other charge takes the change of the nearest one that was repeated without a trapped carrier. Where its own hole is spread and not trapped, that state takes the change of the one without it.", "As the Fermi level rises through the gap, the defect's charge goes from +2 to +1, then 0, then −1, then −2. (+2/+1) lies 0.44 eV above the valence-band top and 2.98 eV below the conduction-band bottom. (+1/0) lies 0.67 eV above the valence-band top and 2.74 eV below the conduction-band bottom. (0/−1) lies 2.92 eV above the valence-band top and 0.49 eV below the conduction-band bottom. (−1/−2) lies 3.14 eV above the valence-band top and 0.28 eV below the conduction-band bottom.", "Counting from the valence-band top, the study from r²SCAN's energies, in HSE06's gap of 3.38 eV on r²SCAN's structure, has (+2/+1) at 0.63 eV; (+1/0) at 0.79 eV; (0/−1) at 2.71 eV; (−1/−2) at 2.88 eV.", "At a charge of 0, it has 6 O at 1.99 Å, where Ti had 6 O at 1.94 to 1.99 Å. At a charge of +1, with one unpaired electron and 83% of the atoms' spin on one Pt and two O, it has 6 O at 1.92 to 1.99 Å, where Ti had 6 O at 1.94 to 1.99 Å. At a charge of −1, with one unpaired electron and 53% of the atoms' spin on one Pt, it has 6 O at 2.02 to 2.13 Å, where Ti had 6 O at 1.94 to 1.99 Å. At a charge of +2, with two unpaired electrons and 82% of the atoms' spin on one Pt and four O, it has 6 O at 1.93 to 1.96 Å, where Ti had 6 O at 1.94 to 1.99 Å. At a charge of −2, it has 6 O at 2.03 to 2.20 Å, where Ti had 6 O at 1.94 to 1.99 Å.", "The defect's own relaxation in HSE06 gained 0.09 eV at +2, 0.04 eV at +1, 0.01 eV at 0, 0.06 eV at −1 and 0.13 eV at −2.", "At a charge of +1 the defect can capture an electron from the conduction-band bottom, which frees 2.74 eV. The atoms then move, by 1.4 amu^½ Å in mass-weighted distance, and give 0.83 eV to phonons, so the emission peaks at 1.92 eV. Of that relaxation, 0.28 eV is the correction for the cell's size, mostly for the ions' polarisation beyond it. The motion and its forces are only those within the cell. By the forces that set off that motion, the phonons' mean energy is 77 meV, and so the Huang–Rhys factor is 11. That makes the band 0.59 eV wide at half its height in the cold, and 0.62 eV at 300 K. The two states' parabolas cross 1.1 eV up, which is the classical barrier to capture without light. Any error in HSE06's gap passes into these energies. Stiff modes rule the phonons' mean energy, so the Huang–Rhys factor is a lower bound. This isn't the light of a transition within Pt's own d or f shells, which wasn't calculated. This hybrid's light, as it's calculated here, wasn't checked against measurement.", "Where Pt has a partly filled d or f shell, its levels are less sure, since its starting structures and spins come from semilocal functionals, and a hybrid too can misplace such a shell. That near the conduction-band bottom, and at so high a charge, (−1/−2) may not lie in the gap at all, given the error of the correction for the cell's size.", "The charges +1 and −1 are stable by 0.12 eV at most, which is within this method's error, so they may not all be stable. In such a compound of Ti, HSE06's gap may be too wide as well as too narrow, and the levels' depths err with it."], "on DD-RSH-CAM": ["Our DFT code then relaxed the perfect cell and six of the defect's structures in DD-RSH-CAM, on the same lattice. The perfect cell's atoms moved by up to 0.02 Å, which gained 0.12 eV, and the defect's structures were given the same moves beforehand. The valence-band top and the gap of 4.12 eV are DD-RSH-CAM's by our DFT code for the crystal's own cell, whose atoms were relaxed likewise, but on a k-mesh and with its symmetry kept. That widened the gap by 0.07 eV. DD-RSH-CAM's share of exact exchange falls from 100% at short range to 14% at long range, which is the inverse of the crystal's electronic permittivity, and is half way between at 0.3 Å. Where a band edge is made of d levels whose shell isn't full, DD-RSH-CAM's gap can be far too wide: by 1 to 3 eV in the monoxides from MnO to NiO (Liu et al., 2020, J. Phys.: Condens. Matter 32, 015502). In our tests it is 0.7 eV too wide in TiO₂, whose shell is empty, and in LiCoO₂, whose cobalt has no moment, it is 6.5 eV where HSE06 gives 4.2.", "At each structure's end our DFT code searched for a lower electronic state, with the net spin free. The atoms were held in that search, so it can miss a state that is lower only once they have moved. For the states that count it found none more than 0.03 eV lower.", "With r²SCAN, VASP also relaxed the states that are stable or nearly so in a larger supercell, of 192 atoms whose images lie 13.0 Å apart, and corrected them likewise. That changed their energies by +0.10 eV at +2, +0.01 eV at +1, −0.01 eV at 0, −0.03 eV at −1 and −0.07 eV at −2. DD-RSH-CAM wasn't run in that cell, and its energies at those charges are given the same changes. Any other charge takes the change of the nearest one that was repeated without a trapped carrier. Where its own hole is spread and not trapped, that state takes the change of the one without it.", "Counting from the valence-band top, the study from r²SCAN's energies, in HSE06's gap of 3.4 eV, has (+2/+1) at 0.63 eV; (+1/0) at 0.79 eV; (0/−1) at 2.71 eV; (−1/−2) at 2.88 eV. That puts (+2/+1) 2.75 eV, (+1/0) 2.59 eV, (0/−1) 0.67 eV and (−1/−2) 0.50 eV below HSE06's conduction-band bottom.", "At a charge of 0, it has 6 O at 2.00 Å, where Ti had 6 O at 1.94 to 2.00 Å. At a charge of +1, with one unpaired electron and 75% of the atoms' spin on one O, it has 6 O at 1.93 to 2.00 Å, where Ti had 6 O at 1.94 to 2.00 Å. At a charge of −1, with one unpaired electron and 61% of the atoms' spin on one Pt, it has 6 O at 2.02 to 2.15 Å, where Ti had 6 O at 1.94 to 2.00 Å. At a charge of +2, with two unpaired electrons and 76% of the atoms' spin on two O, it has 6 O at 1.93 to 1.99 Å, where Ti had 6 O at 1.94 to 2.00 Å. At a charge of −2, it has 6 O at 2.04 to 2.26 Å, where Ti had 6 O at 1.94 to 2.00 Å.", "The defect's own relaxation in DD-RSH-CAM gained 0.63 eV at +2, 0.24 eV at +1, 0.01 eV at 0, 0.15 eV at −1 and 0.29 eV at −2.", "Of that relaxation, 0.31 eV is the correction for the cell's size, mostly for the ions' polarisation beyond it. The motion and its forces are only those within the cell. By the forces that set off that motion, the phonons' mean energy is 59 meV, and so the Huang–Rhys factor is 20. That makes the band 0.63 eV wide at half its height in the cold, and 0.69 eV at 300 K. The two states' parabolas cross 0.73 eV up, which is the classical barrier to capture without light. Any error in DD-RSH-CAM's gap passes into these energies. Stiff modes rule the phonons' mean energy, so the Huang–Rhys factor is a lower bound. This isn't the light of a transition within Pt's own d or f shells, which wasn't calculated. This hybrid's light, as it's calculated here, wasn't checked against measurement.", "Where Pt has a partly filled d or f shell, its levels are less sure, since its starting structures and spins come from semilocal functionals, and a hybrid too can misplace such a shell.", "The charge +1 is stable by only 0.07 eV, which is within this method's error, so it may not be stable at all.", "The search can miss holes that are trapped on separate anions, and the hybrid was given a further start for them only where its notes say so, on one choice of atoms. So a state with several holes may lie lower than any here, by some tenths of an eV or more, which would move or add levels on the valence band's side."]}, "run_times": ["HSE06 single point, with a search for lower states, in our DFT code (78 atoms): 280 s on 8 vCPUs (AMD EPYC).", "HSE06 relaxation, with a search for lower states, in our DFT code (78 atoms): 139 s on 8 vCPUs (AMD EPYC).", "HSE06 band edges of the host in our DFT code (6 atoms): 11 s on 16 vCPUs (AMD EPYC).", "HSE06 relaxation of the host's own cell in our DFT code (6 atoms): 34 s on 8 vCPUs (Intel Xeon).", "HSE06 band edges of the host in our DFT code (6 atoms): 11 s on 8 vCPUs (AMD EPYC).", "HSE06 relaxation, with a search for lower states, in our DFT code, 6 runs (78 atoms): 16 to 28 s each on one H200.", "DD-RSH-CAM single point, with a search for lower states, in our DFT code (78 atoms): 417 s on 8 vCPUs (AMD EPYC).", "DD-RSH-CAM relaxation, with a search for lower states, in our DFT code (78 atoms): 310 s on 8 vCPUs (AMD EPYC).", "DD-RSH-CAM band edges of the host in our DFT code (6 atoms): 13 s on 16 vCPUs (AMD EPYC).", "DD-RSH-CAM relaxation of the host's own cell in our DFT code (6 atoms): 21 s on 8 vCPUs (AMD EPYC).", "DD-RSH-CAM band edges of the host in our DFT code (6 atoms): 43 s on 8 vCPUs (Intel Xeon).", "DD-RSH-CAM relaxation, with a search for lower states, in our DFT code, 6 runs (78 atoms): 24 to 71 s each on one H200.", "HSE06 single point, with a search for lower states, in our DFT code (78 atoms): 10 s on one H200.", "DD-RSH-CAM single point, with a search for lower states, in our DFT code (78 atoms): 12 s on one H200.", "HSE06 single point of a reference in our DFT code, 2 runs (1 to 2 atoms): 17 to 37 s each on 8 vCPUs (AMD EPYC).", "r²SCAN single point, with a search for lower states, in our DFT code, 6 runs (78 atoms): 36 to 213 s each on 8 vCPUs (AMD EPYC, Intel Xeon).", "r²SCAN single point of a reference in our DFT code, 2 runs (1 to 2 atoms): 3 to 24 s each on 8 vCPUs (AMD EPYC, Intel Xeon).", "G₀W₀ of the host in our DFT code (6 atoms): 12 s on 16 vCPUs (Intel Xeon).", "G₀W₀ of a doped supercell in our DFT code, 2 runs (78 atoms): 60 to 106 s each on 16 vCPUs (AMD EPYC, Intel Xeon)."]}